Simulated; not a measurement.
{"material": "P6₃/mmc Ti₂InN(0001) on P6₃/mcm Ti₅Si₃(10-10)", "family": "joints between two conductors", "design": {"substrate": "Ti5Si3", "film": "Ti2InN", "fit": 1}, "method": "One abrupt interface between two stoichiometric slabs in vacuum, at 0 K, with the film strained to the substrate. Indices are on the axes of each space group's standard setting. Each crystal was relaxed beforehand in r²SCAN+rVV10 in VASP. The learned potential PET-MAD ranked its faces and endings, and with D3 chose the arrangement, and but for magnetic metals and some other magnets set the film's thinning and inner displacements and each slab's far face, which DFT holds as they are. r²SCAN+rVV10 in our DFT code (PAW, 480 eV, dipole correction) relaxed up to 6 Å on each side of the interface, and the same atoms of each slab alone, for up to three pairs of endings. The values are those of the pair with the highest work of separation less the cost of its two cuts, which is the potential's less what the bare slabs gain in DFT.", "check_against_measurements": {"summary": "The works were compared with published values for 30 pairs. The 6 pairs of solid elements, whose values rest on estimated surface energies, were 0.27 J/m² off (root mean square), but the 24 of a metal on a carbide, nitride or boride, mostly measured as liquid drops and then raised by 28% (the median by which the solid metals' calculated surface energies exceed their liquids' measured surface tensions), were 1.3 J/m² too high on average, and their differences hardly beat predicting none (1.15 against 1.26 J/m²). The work functions of 41 faces, nearly all of elements, were 0.31 eV off, and 0.11 eV too low on average. Works between other compounds, and the distance, are unchecked. About a fifth of the library was added after this comparison: most of its magnets, ordered alloys and semimetals, every crystal of over 24 atoms, and those with Pr, Nd or a noble gas.", "properties": {"work of separation": {"bar": "missed, with an error in a change of 1.18 J/m², against a bar of 0.45 and 1.44 for predicting no change", "least_change_taken_as_resolved": "1.45 J/m²"}, "contact potential": {"bar": "missed, with an error in a change of 0.41 eV, against a bar of 0.30 and 0.82 for predicting no change", "least_change_taken_as_resolved": "0.45 eV"}}}, "warnings": ["Nothing tests how far the two crystals would react in time, or whether this interface could be grown. Other faces, endings or oxygen contents can give very different values."], "substrate": {"formula": "Ti5Si3", "space_group": "P6_3/mcm", "lattice_lengths_A": [7.44, 7.44, 5.104], "face": "(10-10)", "cells_in_the_ending": 1, "outer_planes_before_relaxing": "Si₂, Ti₂ at 0.4 Å, Ti₂ at 0.9 Å, Ti₂Si₂ at 2.5 Å", "on_the_relaxed_bare_face": "each element's outermost atom lies at a depth of 0.0 Å for Si and 0.4 Å for Ti", "bare_work_function_eV": 4.66}, "film": {"formula": "Ti2InN", "space_group": "P6_3/mmc", "lattice_lengths_A": [3.065, 3.065, 13.999], "face": "(0001)", "cells_in_the_ending": 1, "outer_planes_before_relaxing": "Ti, N at 1.1 Å, Ti at 2.2 Å", "on_the_relaxed_bare_face": "each element's outermost atom lies at a depth of 0.0 Å for Ti, 1.1 Å for N and 4.7 Å for In", "note": "The lattice lengths are the unstrained crystal's, and the bare levels the strained film's.", "bare_work_function_eV": 4.81}, "fit": "10 cells of Ti₂InN(0001) on 2 of Ti₅Si₃(10-10), with [1-100] along [0001], in 75.9 Å² and 144 atoms; the film is strained by −2.9% and −3.9% in the plane and +2.3% along its normal", "values": {"work_of_separation_J_per_m2": 4.6, "shortest_distance_across_A": 2.52, "contact_potential_eV": 0.15}, "standard_errors": {}, "definitions": {"work_of_separation_J_per_m2": "The energy to part the interface into two relaxed slabs, with the film still strained.", "shortest_distance_across_A": "The shortest distance between an atom of the substrate and one of the film.", "contact_potential_eV": "The film's work function less the substrate's, on the bare faces that join."}, "search": ["the learned potential PET-MAD, with D3's dispersion, relaxed 48 placings of 6 pairs of endings, and has a work of separation of 5.22 J/m² for this one", "Ti₅Si₃ ends, before relaxing and in one cell of its face, in Si₂, Ti₂ at 0.4 Å, Ti₂ at 0.9 Å, Ti₂Si₂ at 2.5 Å", "Ti₂InN ends, before relaxing and in one cell of its face, in Ti, N at 1.1 Å, Ti at 2.2 Å"], "other_endings": ["in the same DFT with Ti₅Si₃ ending in Ti₂, Ti₂ at 0.5 Å, Si₂ at 0.9 Å, Si₂ at 2.3 Å, which ranks 0.24 J/m² behind: contact potential +1.17 eV and work of separation 4.38 J/m², with a bare work function of 3.64 eV for Ti₅Si₃ and Ti–Ti nearest across (its joined cell's furthest atom, of Si, moved 0.45 Å)", "in the same DFT with Ti₅Si₃ ending in Ti₂Si₂, Ti₂ at 1.6 Å, Ti₂ at 2.1 Å, Si₂ at 2.5 Å, which ranks 0.37 J/m² behind: contact potential +0.84 eV and work of separation 4.26 J/m², with a bare work function of 3.97 eV for Ti₅Si₃ and Ti–Si nearest across (its joined cell's furthest atom, of Ti, moved 0.26 Å)"], "bonding": "shortest distance across 2.52 Å (Ti–Si, the film's atom first); contacts within 1.17 times their covalent radii and 0.7 Å of both atoms' shortest: Ti–Si 15.8 per nm² at 2.52–2.73 Å, Ti–Ti 18.4 per nm² at 2.65–3.23 Å", "structure": {"cell_A": [[5.104, 0.0, 0.0], [0.0, 14.88, 0.0], [0.0, 0.0, 38.4]], "symbols": "Si Si Ti Ti Ti Ti Ti Ti Si Si Ti Ti Ti Ti Si Si Si Si Ti Ti Ti Ti Ti Ti Si Si Ti Ti Ti Ti Si Si Si Si Ti Ti Ti Ti Ti Ti Si Si Ti Ti Ti Ti Si Si Si Si Ti Ti Ti Ti Ti Ti Si Si Ti Ti Ti Ti Si Si In Ti N Ti In Ti N Ti In Ti N Ti In Ti N Ti In Ti N Ti In Ti N Ti In Ti N Ti In Ti N Ti In Ti N Ti In Ti N Ti In Ti N Ti In Ti N Ti In Ti N Ti In Ti N Ti In Ti N Ti In Ti N Ti In Ti N Ti In Ti N Ti In Ti N Ti In Ti N Ti", "substrate_atoms": 64, "positions_from_the_learned_potential_A": [[3.83, 5.2, 6.55], [1.28, 2.25, 6.55], [0.0, 7.45, 6.92], [2.55, 7.45, 6.92], [1.28, 4.68, 7.4], [3.83, 2.78, 7.41], [3.83, 5.54, 9.09], [1.28, 1.9, 9.09], [3.83, 0.82, 9.06], [1.27, 6.62, 9.05], [3.83, 2.79, 10.67], [1.27, 4.65, 10.67], [0.0, 0.0, 11.2], [2.55, 0.0, 11.2], [1.28, 2.26, 11.58], [3.83, 5.18, 11.58], [3.83, 1.46, 12.97], [1.28, 5.98, 12.97], [0.02, 3.72, 13.34], [2.57, 3.73, 13.34], [1.28, 0.92, 13.87], [3.83, 6.53, 13.88], [3.86, 1.83, 15.48], [1.31, 5.62, 15.48], [3.86, 4.56, 15.46], [1.31, 2.88, 15.46], [3.93, 6.46, 17.23], [1.38, 0.99, 17.24], [0.1, 3.86, 17.53], [2.65, 3.58, 17.53], [1.49, 5.96, 17.97], [4.04, 1.48, 17.97], [3.83, 12.64, 6.55], [1.28, 9.69, 6.55], [0.0, 0.01, 6.92], [2.55, 0.01, 6.92], [1.28, 12.12, 7.4], [3.83, 10.22, 7.41], [3.83, 12.98, 9.09], [1.28, 9.34, 9.09], [3.83, 8.26, 9.06], [1.27, 14.06, 9.05], [3.83, 10.23, 10.67], [1.27, 12.09, 10.67], [0.0, 7.44, 11.2], [2.55, 7.44, 11.2], [1.28, 9.7, 11.58], [3.83, 12.62, 11.58], [3.83, 8.9, 12.97], [1.28, 13.42, 12.97], [5.09, 11.16, 13.35], [2.54, 11.16, 13.35], [1.27, 8.36, 13.87], [3.83, 13.96, 13.88], [3.8, 9.26, 15.48], [1.25, 13.06, 15.49], [3.8, 11.99, 15.47], [1.25, 10.32, 15.47], [3.72, 13.91, 17.23], [1.17, 8.42, 17.23], [5.02, 11.02, 17.54], [2.47, 11.3, 17.54], [1.05, 13.41, 17.99], [3.61, 8.92, 17.99], [0.87, 10.41, 31.85], [0.01, 11.9, 29.37], [4.26, 10.42, 28.22], [0.86, 10.42, 27.06], [0.01, 11.91, 24.68], [0.87, 10.42, 22.31], [4.29, 10.42, 21.17], [0.03, 11.96, 20.03], [0.87, 13.38, 31.85], [0.01, 14.88, 29.37], [4.26, 13.39, 28.22], [0.86, 13.39, 27.06], [0.01, 0.01, 24.68], [0.87, 13.4, 22.3], [4.27, 13.41, 21.17], [0.01, 0.01, 19.93], [3.42, 11.9, 31.85], [2.56, 13.39, 29.37], [1.71, 11.91, 28.22], [3.41, 11.91, 27.06], [2.56, 13.4, 24.68], [3.43, 11.9, 22.31], [1.74, 11.9, 21.17], [2.58, 13.38, 19.99], [0.87, 1.48, 31.85], [0.01, 2.98, 29.37], [4.26, 1.49, 28.22], [0.86, 1.49, 27.06], [0.01, 2.98, 24.68], [0.86, 1.48, 22.3], [4.23, 1.48, 21.19], [5.09, 2.92, 20.02], [3.42, 14.87, 31.85], [2.56, 1.49, 29.37], [1.71, 0.0, 28.22], [3.41, 0.0, 27.06], [2.56, 1.5, 24.68], [3.41, 14.88, 22.3], [1.71, 14.88, 21.14], [2.53, 1.5, 19.99], [0.87, 4.46, 31.85], [0.01, 5.95, 29.37], [4.26, 4.47, 28.22], [0.86, 4.47, 27.06], [0.01, 5.96, 24.68], [0.84, 4.46, 22.31], [4.25, 4.45, 21.16], [5.08, 5.94, 19.99], [3.42, 2.97, 31.85], [2.56, 4.46, 29.37], [1.71, 2.98, 28.22], [3.41, 2.98, 27.06], [2.56, 4.47, 24.68], [3.4, 2.98, 22.31], [1.7, 2.99, 21.16], [2.54, 4.52, 20.02], [0.87, 7.43, 31.85], [0.01, 8.93, 29.37], [4.26, 7.44, 28.22], [0.86, 7.44, 27.06], [0.01, 8.94, 24.68], [0.86, 7.45, 22.3], [4.26, 7.45, 21.14], [0.03, 8.94, 19.99], [3.42, 5.94, 31.85], [2.56, 7.44, 29.37], [1.71, 5.95, 28.22], [3.41, 5.95, 27.06], [2.56, 7.45, 24.68], [3.41, 5.96, 22.3], [1.68, 5.97, 21.19], [2.56, 7.43, 19.93], [3.42, 8.92, 31.85], [2.56, 10.42, 29.37], [1.71, 8.93, 28.22], [3.41, 8.93, 27.06], [2.56, 10.42, 24.68], [3.42, 8.93, 22.3], [1.72, 8.91, 21.17], [2.58, 10.36, 20.03]], "relaxed_positions_A": [[3.83, 5.2, 6.55], [1.28, 2.25, 6.55], [0.0, 7.45, 6.92], [2.55, 7.45, 6.92], [1.28, 4.68, 7.4], [3.83, 2.78, 7.41], [3.83, 5.54, 9.09], [1.28, 1.9, 9.09], [3.83, 0.82, 9.06], [1.27, 6.62, 9.05], [3.83, 2.79, 10.67], [1.27, 4.65, 10.67], [0.0, 0.0, 11.2], [2.55, 0.0, 11.2], [1.28, 2.26, 11.58], [3.83, 5.18, 11.58], [3.83, 1.46, 12.97], [1.28, 5.98, 12.97], [0.01, 3.72, 13.36], [2.56, 3.72, 13.36], [1.27, 0.93, 13.88], [3.82, 6.51, 13.88], [3.85, 1.84, 15.48], [1.3, 5.6, 15.48], [3.85, 4.55, 15.48], [1.3, 2.89, 15.48], [3.91, 6.44, 17.25], [1.36, 1.0, 17.25], [0.07, 3.86, 17.56], [2.62, 3.58, 17.56], [1.49, 5.97, 17.98], [4.04, 1.47, 17.98], [3.83, 12.64, 6.55], [1.28, 9.69, 6.55], [0.0, 0.01, 6.92], [2.55, 0.01, 6.92], [1.28, 12.12, 7.4], [3.83, 10.22, 7.41], [3.83, 12.98, 9.09], [1.28, 9.34, 9.09], [3.83, 8.26, 9.06], [1.27, 14.06, 9.05], [3.83, 10.23, 10.67], [1.27, 12.09, 10.67], [0.0, 7.44, 11.2], [2.55, 7.44, 11.2], [1.28, 9.7, 11.58], [3.83, 12.62, 11.58], [3.83, 8.9, 12.97], [1.28, 13.42, 12.97], [5.08, 11.17, 13.36], [2.53, 11.15, 13.36], [1.27, 8.37, 13.88], [3.82, 13.95, 13.88], [3.79, 9.27, 15.49], [1.24, 13.05, 15.49], [3.78, 11.99, 15.49], [1.23, 10.33, 15.49], [3.72, 13.9, 17.24], [1.17, 8.42, 17.24], [4.99, 11.03, 17.58], [2.44, 11.29, 17.58], [1.06, 13.42, 18.01], [3.61, 8.9, 18.01], [0.91, 10.4, 31.93], [0.05, 11.9, 29.45], [4.3, 10.41, 28.3], [0.9, 10.41, 27.14], [0.05, 11.91, 24.76], [0.91, 10.42, 22.34], [4.32, 10.42, 21.2], [0.08, 11.97, 20.05], [0.91, 13.38, 31.93], [0.05, 14.87, 29.45], [4.3, 13.39, 28.3], [0.9, 13.39, 27.14], [0.05, 0.0, 24.76], [0.9, 13.4, 22.35], [4.3, 13.41, 21.19], [0.04, 0.01, 19.97], [3.46, 11.89, 31.93], [2.6, 13.39, 29.45], [1.75, 11.9, 28.3], [3.45, 11.9, 27.14], [2.61, 13.39, 24.76], [3.46, 11.9, 22.34], [1.77, 11.9, 21.2], [2.61, 13.38, 20.02], [0.91, 1.47, 31.93], [0.05, 2.97, 29.45], [4.3, 1.48, 28.3], [0.9, 1.49, 27.14], [0.05, 2.98, 24.76], [0.89, 1.48, 22.33], [4.27, 1.47, 21.22], [5.14, 2.9, 20.03], [3.46, 14.87, 31.93], [2.6, 1.48, 29.45], [1.75, -0.0, 28.3], [3.45, -0.0, 27.14], [2.61, 1.49, 24.76], [3.45, 14.87, 22.34], [1.74, 14.87, 21.18], [2.57, 1.49, 20.03], [0.91, 4.45, 31.93], [0.05, 5.95, 29.45], [4.3, 4.46, 28.3], [0.9, 4.46, 27.14], [0.05, 5.95, 24.76], [0.89, 4.46, 22.34], [4.3, 4.45, 21.19], [5.12, 5.95, 20.03], [3.46, 2.96, 31.93], [2.6, 4.46, 29.45], [1.75, 2.97, 28.3], [3.45, 2.97, 27.14], [2.61, 4.47, 24.76], [3.44, 2.98, 22.34], [1.75, 2.99, 21.19], [2.59, 4.54, 20.03], [0.91, 7.43, 31.93], [0.05, 8.92, 29.45], [4.3, 7.44, 28.3], [0.9, 7.44, 27.14], [0.05, 8.93, 24.76], [0.9, 7.45, 22.34], [4.29, 7.45, 21.18], [0.06, 8.94, 20.02], [3.46, 5.94, 31.93], [2.6, 7.43, 29.45], [1.75, 5.95, 28.3], [3.45, 5.95, 27.14], [2.61, 7.44, 24.76], [3.44, 5.96, 22.33], [1.72, 5.97, 21.22], [2.59, 7.43, 19.96], [3.46, 8.91, 31.93], [2.6, 10.41, 29.45], [1.75, 8.92, 28.3], [3.45, 8.93, 27.14], [2.61, 10.42, 24.76], [3.46, 8.92, 22.35], [1.75, 8.91, 21.19], [2.63, 10.35, 20.05]], "largest_force_eV_per_A": 0.021}, "run_times": ["structure search with the learned potential PET-MAD and D3 (144 atoms): 223 s on 16 vCPUs (AMD EPYC).", "r²SCAN+rVV10 relaxation of a slab in our DFT code, 7 runs (64 to 144 atoms): 70 to 575 s each on 16 vCPUs (AMD EPYC, Intel Xeon).", "r²SCAN+rVV10 single point of a slab in our DFT code, 7 runs (64 to 144 atoms): 24 to 350 s each on 16 vCPUs (AMD EPYC, Intel Xeon)."]}